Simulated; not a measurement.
{"formula": "SrCaAuSi3", "space_group": "Fmmm", "property": "Mössbauer parameters", "of": {"nucleus": "197Au"}, "method": {"name": "r²SCAN", "program": "dft", "known_error": "Those of linear gold(I) were 11 to 38% too small, and those of square-planar gold(III) up to 1.9 mm/s off, most of all where the measured one is near zero."}, "notes": ["Spin–orbit coupling is left out, which can move the gradients at and beside Au. In our tests it moved some heavy elements' by next to nothing, and Bi's in Bi₂Se₃ by over half.", "The line was fitted to shifts from −1.47 to +2.45 mm/s, so one outside that range may be further off."], "values": {"sites": {"Au": {"isomer_shift_mm_per_s": null, "quadrupole_splitting_mm_per_s": 4.19, "Vzz_1e21_V_per_m2": 39.5, "asymmetry": 0.04, "Vzz_axis": "along b"}}}, "structure": {"cell": {"a": 8.293, "b": 9.061, "c": 14.347}, "sites": [["Sr", "8h", 0, 0.2491, 0], ["Ca", "8f", 0.25, 0.25, 0.25], ["Au", "8i", 0, 0, 0.3318], ["Si", "8i", 0, 0, 0.1642], ["Si", "16n", 0.2459, 0, 0.0827]], "relaxed_in": "r²SCAN", "starting_structure": "a calculated one from the Open Quantum Materials Database"}, "ground_state": {"method": "r²SCAN", "program": "dft", "energy_above_hull_meV_per_atom": 7, "magnetic_order": "none"}, "notes_on_the_results": {"notes": ["The parameters are for atoms at rest. Velocities are for the γ ray of 77.3 keV. The splitting has the sign of eQVzz, for the ground level's tabulated quadrupole moment Q of +547 mb (Stone, IAEA, INDC(NDS)-0833, 2021).", "At Au the isomer shift comes out as +4.07 mm/s.", "By Löwdin's projections in the DFT code, Au's d orbitals hold 9.57 electrons, and dxy + dx²−y² − (dxz + dyz)/2 − dz² is −0.08, with z along the axis of Vzz. These counts move charge from anions to cations, so they compare only between sites with like neighbours, and to about 0.03 electron. A positive imbalance makes Vzz more positive, but uneven p orbitals, which aren't counted, often outweigh it.", "The isomer shift is against a source in Pt, from the density at the nucleus by a straight line that is fitted to the measured shifts of 12 sites. It misses those by nearly a fifth of their range, so the shift isn't given as a value."]}, "run_times": {"this_property": ["r²SCAN single point with electric field gradients (12 atoms, 720 k-points): 2.0 min on 4 vCPUs (Intel Xeon).", "r²SCAN single point with electric field gradients on a coarser k-mesh as a check (12 atoms, 360 k-points): 32 s on 4 vCPUs (Intel Xeon).", "r²SCAN single point (12 atoms, 360 k-points): 12 s on 16 vCPUs (AMD EPYC).", "Together these used 13 vCPU-minutes."]}}